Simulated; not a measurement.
{"formula": "Sr2Ta2O5N", "space_group": "P4/mmm", "property": "plasma frequency and Fermi velocity", "method": {"name": "r²SCAN", "program": "The DFT code and BoltzTraP2 26.3.1", "known_error": "In our tests on 28 metals, its plasma frequencies missed the measured ones by 13% in the median and were mostly too high, most of all in the magnets Fe and FeSn, at 1.7 and 2.6 times the measured."}, "notes": ["BoltzTraP2 interpolated the bands from 160 irreducible k-points. The sums over the Fermi surface are at 300 K, without spin–orbit coupling. The plasma frequency is Drude's, unscreened. All electrons are taken to have one mean free path λ, which isn't calculated. Correlations that make electrons heavier are left out."], "values": {"plasma_frequency_eV": 3.81, "rms_fermi_velocity_1e5_m_per_s": 6.3, "resistivity_times_mean_free_path_1e-16_ohm_m2": 21.3, "lowest_plasma_frequency_eV": 3.7, "highest_plasma_frequency_eV": 3.87, "resistivity_times_mean_free_path_along_best_axis_1e-16_ohm_m2": 21.1, "resistivity_times_mean_free_path_along_worst_axis_1e-16_ohm_m2": 21.7}, "structure": {"cell": {"a": 4.016, "c": 8.12}, "sites": [["Sr", "1a", 0, 0, 0], ["Sr", "1b", 0, 0, 0.5], ["Ta", "2h", 0.5, 0.5, 0.2555], ["O", "1c", 0.5, 0.5, 0], ["O", "4i", 0, 0.5, 0.2429], ["N", "1d", 0.5, 0.5, 0.5]], "relaxed_in": "r²SCAN", "starting_structure": "a calculated one from the Open Quantum Materials Database"}, "ground_state": {"method": "r²SCAN", "program": "dft", "energy_above_hull_meV_per_atom": 27, "magnetic_order": "none"}, "notes_on_the_results": {"notes": ["The plasma frequency is 3.87 eV in the ab plane and 3.70 along c, with a root mean square of 3.81. On their own k-mesh, these sums have 0.18 states per eV and atom at the Fermi level.", "The resistivity times λ is 21.1 × 10⁻¹⁶ Ω m² in the ab plane and 21.7 along c, with a harmonic mean of 21.3."]}, "run_times": {"this_property": ["r²SCAN single point with band energies (10 atoms, 384 k-points, bands at 65 k-points): 16 s on 4 vCPUs (AMD EPYC).", "r²SCAN single point with band energies, 2 runs (10 atoms, 384 k-points): 7 s (bands at 160 k-points) and 10 s (bands at 320 k-points) on 16 vCPUs (AMD EPYC).", "BoltzTraP2, band interpolation and Boltzmann transport, 2 runs (10 atoms, 4 bands): 6 s (65 irreducible k-points) and 7 s (160 irreducible k-points) on 4 vCPUs (AMD EPYC).", "Together these used 6.5 vCPU-minutes."]}}